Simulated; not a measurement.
{"formula": "C15H14N2O2S", "space_group": "P-1", "property": "band gap", "method": {"name": "HSE06, without phonons or spin–orbit coupling, but for the values that name the coupling", "program": "dft", "known_error": ""}, "notes": ["Coordinates of k are in the reciprocal axes of the conventional cell."], "caution": "The crystal's structure or ground state is in some doubt; see the notes after the results.", "values": {"band_gap_eV": 3.1, "gap_type": "indirect, but nearly direct", "valence_top_at": "zone-boundary point k = (−0.5, 0.5, 0.5)", "conduction_bottom_at": "zone-boundary point k = (0.5, 0, −0.5)", "least_direct_gap_eV": 3.12, "least_direct_gap_at": "zone-boundary point k = (−0.5, 0.5, 0.5)", "band_gap_with_spin_orbit_eV": 3.1}, "structure": {"cell": {"a": 5.325, "b": 9.707, "c": 12.906, "alpha": 88.35, "beta": 90.95, "gamma": 90.16}, "sites": [["C", "2i", 0.0183, 0.243, 0.0979], ["C", "2i", 0.0757, 0.151, 0.7123], ["C", "2i", 0.0494, 0.7759, 0.4929], ["C", "2i", 0.0362, 0.5128, 0.1665], ["C", "2i", 0.146, 0.5772, 0.7965], ["C", "2i", 0.1561, 0.7128, 0.8306], ["C", "2i", 0.1627, 0.2808, 0.5546], ["C", "2i", 0.1413, 0.9023, 0.3338], ["C", "2i", 0.2271, 0.2413, 0.6567], ["C", "2i", 0.2015, 0.3336, 0.0615], ["C", "2i", 0.2333, 0.4281, 0.4087], ["C", "2i", 0.1991, 0.8673, 0.4367], ["C", "2i", 0.2111, 0.4678, 0.096], ["C", "2i", 0.3444, 0.8061, 0.7829], ["C", "2i", 0.3958, 0.9861, 0.1865], ["H", "2i", 0.0166, 0.1376, 0.0722], ["H", "2i", 0.0427, 0.469, 0.4114], ["H", "2i", 0.1238, 0.1237, 0.792], ["H", "2i", 0.0437, 0.618, 0.1922], ["H", "2i", 0.1056, 0.7478, 0.5715], ["H", "2i", 0.2817, 0.5447, 0.7406], ["H", "2i", 0.2412, 0.3476, 0.3516], ["H", "2i", 0.3355, 0.2979, 0.0059], ["H", "2i", 0.364, 0.5105, 0.3891], ["H", "2i", 0.3955, 0.2833, 0.6923], ["H", "2i", 0.385, 0.9138, 0.9187], ["H", "2i", 0.3533, 0.5388, 0.0675], ["H", "2i", 0.3813, 0.0743, 0.3226], ["H", "2i", 0.3674, 0.9085, 0.4729], ["O", "2i", 0.3123, 0.3764, 0.5085], ["O", "2i", 0.4154, 0.7889, 0.6938], ["N", "2i", 0.3033, -0.0046, 0.2814], ["N", "2i", 0.4336, 0.9117, 0.8424], ["S", "2i", 0.3261, 0.8626, 0.1022]], "relaxed_in": "r²SCAN+rVV10", "starting_structure": "a measured one from the Crystallography Open Database"}, "ground_state": {"method": "r²SCAN+rVV10", "program": "dft", "energy_above_hull_meV_per_atom": 201, "band_gap_eV": 2.37, "magnetic_order": "none"}, "notes_on_the_results": {"notes": ["Spin–orbit coupling doesn't change the gap in r²SCAN on this structure, and so is taken not to change HSE06's.", "The remaining notes are on the crystal's structure and ground state.", "The crystal's relaxation moved far from the starting structure.", "Its volume ends 7% smaller than in the measured structure from which it began. The calculation leaves out thermal and zero-point expansion."]}, "run_times": {"this_property": ["HSE06 single point with band energies (68 atoms, 18 k-points, bands at 6 k-points): 38 s on 32 vCPUs (Intel Xeon).", "r²SCAN single point, 2 runs (68 atoms): 11 s (16 k-points) and 30 s (60 k-points) on 16 vCPUs (Intel Xeon).", "r²SCAN single point with band energies, 2 runs (68 atoms, 16 k-points): 32 s (bands at 15 k-points) and 53 s (bands at 82 k-points) on 16 vCPUs (Intel Xeon).", "r²SCAN+SOC single point with band energies (68 atoms, 16 k-points, with a search for the band edges over many further k-points): 40 s on 16 vCPUs (Intel Xeon).", "Together these used 65 vCPU-minutes.", "Of these, the runs added for a study of the band edges with spin–orbit coupling (methods run: r²SCAN, r²SCAN+SOC) used 44 vCPU-minutes.", "A calculation may also rest on runs that weren't added for it."]}}